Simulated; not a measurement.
{"material": "amorphous TaYO₄ on GaN", "family": "amorphous insulators on GaN and silicon carbide", "design": {"channel": "GaN", "host": "Y", "guest": "Ta", "share": 0.5, "nitrogen": 0}, "what": "one cell of amorphous TaYO₄", "formula": "Ta16Y16O64", "method": "Quenched from the melt with the learned potential PET-MAD, which also gave the vibrations, and relaxed with its cell in r²SCAN (our DFT code). The gap with vibrations is from one snapshot, so its difference from the gap at rest is noisy. A gap is at Γ. It passes over one filled level for every 20 anions, and up to as many empty ones that are spread over fewer than ten atoms. The optical permittivity is from r²SCAN in VASP.", "check_against_measurements": {"summary": "Barriers for holes were compared with 18 photoemission values from three groups, mostly of simple oxides on GaN. A change of insulator within one group's values was 0.63 eV off, against 1.03 eV for predicting no change, but among the metal oxides alone it was hardly better than predicting no change. Barriers for electrons failed the same check (1.6 eV off, no better than no change), and oxynitrides, the interface's own dipole and the other properties are unchecked.", "properties": {"barrier for holes": {"bar": "missed, with an error in a change of 0.63 eV, where 0.5 was allowed and predicting no change gives 1.03", "least_change_taken_as_resolved": "0.65 eV"}}, "failed": {"barrier for electrons": "an error in a change of 1.63 eV, against a bar of 0.50 and 1.60 for predicting no change"}}, "known_limit": "Against 12 measured cases on GaN and SiC, ten of this method's conduction edges were within about 0.8 eV, as often high as low. MgO's was about 3 eV too low, and that of an oxide of Al and Ti 1.5 eV too high. So a change in the barrier for electrons between insulators was no better than predicting none.", "caveats": ["By our own rule, a cell is partly crystallised if its cations' strongest Bragg peak is over half a perfect crystal's. Glassy ones have 0.15 to 0.4 of it, and some lie between.", "The hybrid's gaps of these glasses can miss those of real films by about 2 eV either way. Silica's is 9.9 eV against a measured 8.9 (Afanas'ev and Stesmans, 2000), and MgO's barriers on GaN are 2.3 eV for holes and 0.1 for electrons, against a measured 1.2 and 2.8 (Supardan and colleagues, 2019)."], "quench_ps": 14.1, "partly_crystallised": false, "density_g_cm3": 6.656, "optical_permittivity_zz": 3.984, "gap_ev": {"r2scan": 4.178, "hse06": 5.24, "dielectric_dependent_pbe0": 6.015, "dielectric_dependent_pbe0_with_vibrations": 5.642}, "cations": {"Ta": {"anions_around": 5.938, "median_bond_angstrom": 1.984}, "Y": {"anions_around": 7.125, "median_bond_angstrom": 2.343}}, "largest_force_left_ev_angstrom": 0.054, "structure_from_learned_potential": {"lattice_angstrom": [[11.065, 0.0, 0.0], [0.0, 11.065, 0.0], [0.0, 0.0, 11.065]], "sites_fractional": [["O", 0.1008, 0.3114, 0.9004], ["Y", 0.3954, 0.6765, 0.5656], ["O", 0.6779, 0.1902, 0.8752], ["O", 0.5798, 0.3625, 0.9936], ["Y", 0.9178, 0.9928, 0.2913], ["Y", 0.1814, 0.8809, 0.7529], ["O", 0.5329, 0.1038, 0.1765], ["O", 0.4113, 0.5248, 0.1987], ["O", 0.5593, 0.6777, 0.6868], ["O", 0.697, 0.1883, 0.6515], ["Ta", 0.6161, 0.8274, 0.3458], ["O", 0.7862, 0.9838, 0.7073], ["Y", 0.2029, 0.4867, 0.7875], ["O", 0.5015, 0.7835, 0.915], ["Y", 0.6376, 0.8391, 0.7795], ["Ta", 0.0835, 0.4133, 0.3319], ["Ta", 0.1425, 0.2001, 0.7698], ["O", 0.852, 0.1669, 0.2046], ["Ta", 0.7171, 0.3777, 0.8902], ["O", 0.1202, 0.2434, 0.2584], ["O", 0.4587, 0.0642, 0.9341], ["Ta", 0.8162, 0.3165, 0.312], ["O", 0.1653, 0.0007, 0.3885], ["O", 0.2786, 0.6975, 0.7687], ["O", 0.9385, 0.3059, 0.4343], ["O", 0.3229, 0.2415, 0.8503], ["O", 0.7556, 0.4671, 0.3424], ["O", 0.6869, 0.8762, 0.5034], ["O", 0.2827, 0.8779, 0.9307], ["O", 0.3127, 0.4995, 0.6206], ["Ta", 0.3676, 0.3746, 0.5149], ["O", 0.402, 0.2321, 0.5933], ["O", 0.2906, 0.847, 0.5619], ["O", 0.0374, 0.817, 0.8758], ["O", 0.7667, 0.7517, 0.9428], ["O", 0.8818, 0.1122, 0.9446], ["O", 0.5368, 0.0583, 0.4448], ["O", 0.6637, 0.7203, 0.2038], ["Y", 0.698, 0.1594, 0.0723], ["Y", 0.1125, 0.8673, 0.0526], ["Ta", 0.8335, 0.141, 0.7857], ["Ta", 0.3453, 0.7087, 0.9319], ["O", 0.8225, 0.3402, 0.0148], ["O", 0.1474, 0.0746, 0.9171], ["O", 0.7008, 0.1923, 0.4108], ["Y", 0.5088, 0.1821, 0.7655], ["O", 0.037, 0.8497, 0.6152], ["Y", 0.3461, 0.0346, 0.5229], ["Y", 0.4014, 0.3997, 0.0524], ["O", 0.7327, 0.9322, 0.2591], ["O", 0.1604, 0.7835, 0.237], ["O", 0.2276, 0.361, 0.4258], ["O", 0.1985, 0.6698, 0.0333], ["O", 0.7747, 0.5056, 0.5858], ["O", 0.2922, 0.0067, 0.1258], ["Y", 0.138, 0.7918, 0.4325], ["Ta", 0.7582, 0.8229, 0.0949], ["O", 0.1675, 0.5067, 0.2173], ["O", 0.3578, 0.5302, 0.9184], ["O", 0.7357, 0.5372, 0.8268], ["Ta", 0.5388, 0.189, 0.321], ["O", 0.0665, 0.043, 0.1612], ["O", 0.3562, 0.142, 0.3423], ["O", 0.5444, 0.0036, 0.669], ["O", 0.9187, 0.8498, 0.1321], ["O", 0.5816, 0.3808, 0.7487], ["Ta", 0.6338, 0.5216, 0.6657], ["O", 0.6709, 0.9534, 0.0289], ["O", 0.5191, 0.4865, 0.5306], ["O", 0.2388, 0.07, 0.69], ["O", 0.4766, 0.8891, 0.2918], ["O", 0.4686, 0.3444, 0.3682], ["O", 0.2928, 0.2349, 0.097], ["Y", 0.9124, 0.6797, 0.8229], ["O", 0.0422, 0.5249, 0.4494], ["Ta", 0.2728, 0.6499, 0.2096], ["O", 0.2905, 0.659, 0.3855], ["Y", 0.5721, 0.5185, 0.3208], ["O", 0.8551, 0.031, 0.4932], ["O", 0.1421, 0.3299, 0.6627], ["O", 0.8476, 0.3166, 0.7691], ["O", 0.9939, 0.1306, 0.719], ["Y", 0.4725, 0.9174, 0.0861], ["Ta", 0.6826, 0.0621, 0.5448], ["Y", 0.952, 0.4194, 0.6065], ["Ta", 0.3027, 0.1158, 0.9764], ["O", 0.8074, 0.7541, 0.6762], ["Ta", 0.8769, 0.8675, 0.5656], ["O", 0.3918, 0.7389, 0.1152], ["O", 0.9484, 0.3875, 0.2157], ["O", 0.0268, 0.5472, 0.7407], ["O", 0.5499, 0.6877, 0.4204], ["Ta", 0.2104, 0.1003, 0.2556], ["O", 0.646, 0.2972, 0.2241], ["Y", 0.9986, 0.2377, 0.0681], ["O", 0.9294, 0.8182, 0.4108]]}, "structure_after_r2scan": {"lattice_angstrom": [[11.192, -0.251, 0.279], [-0.251, 10.822, -0.173], [0.279, -0.173, 11.018]], "sites_fractional": [["O", 0.1333, 0.3414, 0.9116], ["Y", 0.4053, 0.684, 0.5595], ["O", 0.6817, 0.1873, 0.8766], ["O", 0.5335, 0.3325, 0.9819], ["Y", 0.9213, 0.9942, 0.2853], ["Y", 0.1745, 0.8725, 0.7478], ["O", 0.5412, 0.1019, 0.1977], ["O", 0.4191, 0.5173, 0.1587], ["O", 0.5559, 0.6959, 0.6929], ["O", 0.7613, 0.2107, 0.638], ["Ta", 0.626, 0.8149, 0.3503], ["O", 0.8195, 0.9952, 0.7194], ["Y", 0.1848, 0.5185, 0.7828], ["O", 0.5061, 0.7996, 0.9233], ["Y", 0.6473, 0.8589, 0.7879], ["Ta", 0.0905, 0.4079, 0.3358], ["Ta", 0.1594, 0.2109, 0.7843], ["O", 0.8531, 0.1688, 0.201], ["Ta", 0.6883, 0.3875, 0.9078], ["O", 0.0959, 0.2135, 0.2842], ["O", 0.4561, 0.0524, 0.9465], ["Ta", 0.8204, 0.3388, 0.2919], ["O", 0.1693, 0.9804, 0.3877], ["O", 0.2915, 0.7126, 0.7696], ["O", 0.9308, 0.3365, 0.423], ["O", 0.3236, 0.2146, 0.8697], ["O", 0.7667, 0.4945, 0.3133], ["O", 0.6873, 0.8906, 0.4999], ["O", 0.2613, 0.8914, 0.9337], ["O", 0.2783, 0.5353, 0.5971], ["Ta", 0.3476, 0.3787, 0.5387], ["O", 0.4098, 0.2321, 0.597], ["O", 0.2821, 0.8412, 0.5607], ["O", 0.0437, 0.7649, 0.8689], ["O", 0.7751, 0.7676, 0.9229], ["O", 0.8912, 0.1368, 0.9541], ["O", 0.5348, 0.0739, 0.4608], ["O", 0.6509, 0.7152, 0.1822], ["Y", 0.6982, 0.1656, 0.0793], ["Y", 0.1035, 0.8129, 0.0543], ["Ta", 0.8422, 0.1589, 0.7982], ["Ta", 0.3619, 0.6979, 0.9234], ["O", 0.7669, 0.3732, 0.0488], ["O", 0.1302, 0.0845, 0.9124], ["O", 0.7001, 0.2132, 0.4133], ["Y", 0.5024, 0.1887, 0.7844], ["O", 0.028, 0.8397, 0.6185], ["Y", 0.3343, 0.0349, 0.5166], ["Y", 0.3461, 0.3827, 0.0229], ["O", 0.7381, 0.9231, 0.2538], ["O", 0.1471, 0.7354, 0.2298], ["O", 0.2161, 0.3546, 0.4346], ["O", 0.2105, 0.6332, 0.0045], ["O", 0.7635, 0.5107, 0.6004], ["O", 0.3094, 0.993, 0.1431], ["Y", 0.1296, 0.7619, 0.4301], ["Ta", 0.7588, 0.8217, 0.0844], ["O", 0.1941, 0.4638, 0.1999], ["O", 0.39, 0.5314, 0.8836], ["O", 0.7012, 0.5527, 0.8455], ["Ta", 0.5335, 0.2025, 0.3392], ["O", 0.0807, 0.0169, 0.1522], ["O", 0.3518, 0.1465, 0.3461], ["O", 0.5835, 0.0285, 0.6815], ["O", 0.9165, 0.8361, 0.1255], ["O", 0.5862, 0.3717, 0.7497], ["Ta", 0.6195, 0.5309, 0.6819], ["O", 0.6799, 0.9588, 0.0292], ["O", 0.4931, 0.4869, 0.5747], ["O", 0.2251, 0.0688, 0.687], ["O", 0.4858, 0.8759, 0.3182], ["O", 0.4609, 0.3614, 0.3808], ["O", 0.2519, 0.2058, 0.1005], ["Y", 0.8959, 0.6661, 0.7902], ["O", 0.0678, 0.5563, 0.4152], ["Ta", 0.2819, 0.6271, 0.2063], ["O", 0.3134, 0.6576, 0.3677], ["Y", 0.5773, 0.5081, 0.2706], ["O", 0.8603, 0.0406, 0.4846], ["O", 0.2259, 0.336, 0.6818], ["O", 0.8363, 0.3462, 0.8102], ["O", 0.0001, 0.2042, 0.7181], ["Y", 0.4862, 0.9172, 0.1083], ["Ta", 0.6917, 0.0829, 0.5411], ["Y", 0.9059, 0.3829, 0.6192], ["Ta", 0.2918, 0.0682, 0.9823], ["O", 0.7929, 0.7618, 0.6626], ["Ta", 0.8782, 0.8786, 0.5637], ["O", 0.3749, 0.7454, 0.1079], ["O", 0.9683, 0.3862, 0.2015], ["O", 0.0111, 0.5248, 0.7148], ["O", 0.5691, 0.6615, 0.4124], ["Ta", 0.2107, 0.0909, 0.2613], ["O", 0.6429, 0.309, 0.2341], ["Y", 0.0321, 0.2187, 0.0777], ["O", 0.9317, 0.8221, 0.4077]]}, "run_times": ["r²SCAN and HSE06 on the channel's crystal in our DFT code (4 atoms): 11 s on 16 vCPUs (Intel Xeon).", "melt, quench and vibrations of the glass with PET-MAD, 6 runs (96 atoms): 1,339 to 1,531 s each on 4 vCPUs (AMD EPYC).", "r²SCAN relaxation of the glass in our DFT code, 6 runs (96 atoms): 94 to 526 s each on 16 vCPUs (AMD EPYC, Intel Xeon).", "levels of the glass in our DFT code, once with HSE06 and twice with dielectric-dependent PBE0, 6 runs (96 atoms): 187 to 313 s each on 16 vCPUs (AMD EPYC, Intel Xeon).", "melt and quench of the insulator on the channel with PET-MAD, 10 runs (279 atoms): 1,312 to 1,697 s each on 16 vCPUs (AMD EPYC).", "r²SCAN relaxation of the stack in our DFT code, 10 runs (369 atoms): 405 to 625 s each on 16 vCPUs (AMD EPYC)."]}